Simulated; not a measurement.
{"formula": "RbAuF4", "space_group": "I4/mcm", "property": "lattice thermal conductivity", "of": {"temperature_K": 600}, "method": {"name": "the phonons' Boltzmann equation with three-phonon, four-phonon and isotope scattering, and wave-like tunnelling between branches, on forces from r²SCAN", "program": "The DFT code, phono3py 4.13 and FourPhonon 1.3, with our own scripts for the force constants", "known_error": "In our tests near 300 K, some in PBEsol, crystals that were too anharmonic for this method or had imaginary modes came out at 0.3 to 4 times the measured value."}, "notes": ["Wavevectors q are in the reciprocal axes of the conventional cell.", "The values leave out spin–orbit coupling.", "The remaining notes are on the crystal's structure and ground state.", "In our tests on compounds of Rh, Ir, Pd, Pt or Au with oxygen or a halogen, the gap in r²SCAN was typically 30 to 50% narrower than HSE06's, which may itself be too wide.", "With spin–orbit coupling a gap in r²SCAN is usually too narrow, so it needn't be nearer the real one than the gap without."], "caution": "Some of these results are doubtful; see the notes after them.", "values": {"conductivity_W_per_m_K": null}, "structure": {"cell": {"a": 6.169, "c": 11.95}, "sites": [["Rb", "4a", 0, 0, 0.25], ["Au", "4d", 0, 0.5, 0], ["F", "16l", 0.1577, 0.6577, 0.1135]], "relaxed_in": "r²SCAN", "starting_structure": "a measured one from the Crystallography Open Database"}, "ground_state": {"method": "r²SCAN", "program": "dft", "energy_above_hull_meV_per_atom": 0, "magnetic_order": "none"}, "notes_on_the_results": {"notes": ["The conductivity isn't settled, since at 600 K the calculated widths of its phonons are on average 67.1% of their frequencies, counting none as over 100%, and we trust this perturbation theory only up to 8%. Without four-phonon scattering, whose calculated rates are unsure once they are so high, the mean width would be 11.3%. The fitted force constants give no imaginary phonon.", "The solution itself came to 0.70 W/(m K), as a mean over directions. That and the figures below may be far off, and count as no values. In our tests, crystals that were too anharmonic mostly came out at 0.4 to 0.9 times their measured conductivities, but CuI at 4 times. The force constants were fitted to the forces in 76 randomly displaced supercells, with Born charges found by perturbation theory with r²SCAN.", "By direction, the solution came to 0.55 W/(m K) in the plane of a and b, and 0.99 along c.", "The heat capacity is 2.10 MJ/(m³ K). In displacements as large as classical thermal motion's, the cubic forces are 29% of the harmonic ones. The strongest bonds set that figure, which says little of a loosely held atom. Over all the modes, most of which carry little heat, the phonons' widths are on average 67.1% of their frequencies, and would be 11.3% without four-phonon scattering. Four-phonon collisions make 64% of the scattering of those that carry the heat.", "Half of the heat is carried by phonons below 57 cm⁻¹, and nine tenths below 135, in a spectrum that reaches 629 and whose widest gap runs from 257 to 550. Half is carried by free paths of over 0.23 nm, in modes that hold 2.1% of the heat capacity. Half is carried by phonons that are faster than 1.3 km/s, and half by those that live longer than 0.21 ps. These medians follow whichever modes still carry the heat, so more scattering can raise them.", "By frequency, in steps of 25 cm⁻¹ from zero, the shares of the heat are 40, 3, 23, 18, 5, 3, 0, 0, 2 and 3%, with 3% above 250. By branch, counted from the lowest at each wavevector, the first 6 carry 6, 10, 25, 0, 0 and 1%, and the other 30 together 58%.", "These are the 8 modes with the largest shares of the heat on this mesh of 810 wavevectors, each with its number of equivalent wavevectors, its frequency, speed and lifetime, and their joint share: branch 3 at q = (1/9, 0, 0), ×4, 13 cm⁻¹, 2.2 km/s, 4.2 ps, 10.6%; branch 3 at q = (0, 0, 1/5), ×2, 16 cm⁻¹, 2.9 km/s, 5.0 ps, 9.5%; branch 3 at q = (1/9, 1/9, 0), ×4, 20 cm⁻¹, 2.2 km/s, 2.1 ps, 4.5%; branch 2 at q = (1/9, 0, 0), ×4, 8 cm⁻¹, 1.4 km/s, 2.1 ps, 2.0%; branch 2 at q = (1/9, 1/9, 1/5), ×8, 12 cm⁻¹, 1.4 km/s, 1.4 ps, 2.0%; branch 2 at q = (1/9, 0, 1/5), ×8, 12 cm⁻¹, 1.4 km/s, 0.95 ps, 1.7%; branch 2 at q = (1/9, 0, 2/5), ×8, 18 cm⁻¹, 1.4 km/s, 0.82 ps, 1.2%; branch 1 at q = (2/9, 1/9, 0), ×8, 15 cm⁻¹, 1.3 km/s, 1.00 ps, 1.1%. The modes nearest Γ also stand for the longer waves that the mesh misses, so their shares, and those of the lowest frequencies, depend on the mesh. The four-phonon rates are sampled at random, so the lifetime and share of a mode that is scattered mostly that way can be far off.", "It would be 44% higher without four-phonon scattering, the same with one isotope of each element, and the same by relaxation times. Tunnelling between modes gives 95% of it, or 0.66 W/(m K), which is left out of the shares of the heat above. In grains of 100 nm, whose walls scatter every phonon, it is 0.69 W/(m K), or 99% as much. That includes 0.66 W/(m K) of tunnelling, which was calculated again with the walls' scattering added to the modes' widths. Of the heat in those grains, tunnelling aside, half is carried below 58 cm⁻¹ and nine tenths below 137, and the lowest three branches carry 38%. With tunnelling, the conductivity within such a grain is 0.55 W/(m K) along a, 0.55 along b and 0.99 along c. Tunnelling isn't calculated again for the mean values without four-phonon scattering and with one isotope of each element, but is held at 0.66 W/(m K).", "By the fitted force constants, the lowest optical mode at Γ is 30 cm⁻¹, with 93% of its kinetic energy on F; and the lowest mode of the waves that double the cell, at q = (1/2, 1/2, 0), is 29 cm⁻¹, with 85% of its kinetic energy on F and 15% on Rb. Under 40 cm⁻¹ the fit can be off by tens of cm⁻¹, and can hide a weak instability. A mode can be low because its atoms are heavy, so these shares needn't show which atom is held most loosely.", "At 600 K its phonons are strongly damped. Heat then also shifts their frequencies, which is left out, and can change the value by a third or more.", "A separate calculation of its harmonic spectrum, by frozen waves, found no imaginary mode at its own wavevectors."]}, "run_times": {"this_property": ["Drawing of randomly displaced supercells: 1 s on 4 vCPUs (AMD EPYC).", "r²SCAN single point, 52 runs: from 8 s (60 atoms, 4 k-points) to 18 s (60 atoms, 9 k-points) on 16 vCPUs, summing to 10 min.", "r²SCAN single point, 28 runs: from 12 s (36 atoms, 4 k-points) to 22 s (36 atoms, 2×2×2 k-mesh) on 4 vCPUs (AMD EPYC), summing to 7.9 min.", "r²SCAN DFPT permittivity and Born charges with their ground state (12 atoms, 36 k-points, further k-points of its own for the field's response): 21 s on 4 vCPUs (AMD EPYC).", "phono3py and FourPhonon, phonon Boltzmann transport with three-phonon scattering and randomly sampled four-phonon processes, after a fit of force constants to given forces (12 atoms, 810 three-phonon q-points): 3.5 min on 16 vCPUs (AMD EPYC).", "Together these used 4.1 vCPU-hours."]}}